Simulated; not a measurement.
{"formula": "AcFe2Cl8", "space_group": "P-1", "property": "magnetic ordering temperature, exchange couplings and magnons", "method": {"name": "r²SCAN+U+rVV10 (U = 2.5 eV on Fe) fit to collinear orders' energies, with a classical Monte Carlo", "program": "The DFT code and UppASD 6.0.2", "known_error": "On oxides and fluorides with a U it was mostly too low, and came within a quarter of the measured ordering temperature for 7 of 9 in our first test but only 1 of 11 in a second, where it gave 0.1 to 2 times the measured one, and it was far too high for a ferromagnetic iodide."}, "notes": ["These values belong to the calculated collinear order, which may well not be the real one, and another order would have others.", "The couplings are from the energies of collinear orders, with the relaxed crystal held. 25 runs were made, in cells of up to 44 atoms. The k-meshes have 16 to 32 points.", "The Curie–Weiss temperature is much rougher than an ordering temperature, and can have the wrong sign where couplings compete.", "With a U the couplings and magnons may still be too strong. Classical spins order too low, which can hide that in the temperature.", "An element's sites are numbered as they come in the structure.", "The values leave out spin–orbit coupling.", "The remaining notes are on the crystal's structure and ground state.", "In our tests on five chlorides and bromides, the gap in r²SCAN with a U was up to 1.5 eV too narrow.", "r²SCAN+U+rVV10 can choose the wrong magnetic order, or give one to a crystal that really has none.", "With a U, an order of the d orbitals can distort a crystal far more than it really does."], "caution": "Some of these results are doubtful; see the notes after them.", "structure": {"cell": {"a": 7.237, "b": 7.824, "c": 11.418, "alpha": 87.18, "beta": 81.44, "gamma": 67.91}, "sites": [["Fe", "2i", 0.1609, 0.3164, 0.4028], ["Fe", "2i", 0.1979, 0.1933, 0.932], ["Ac", "2i", 0.1545, 0.8372, 0.3006], ["Cl", "2i", 0.1112, 0.7985, 0.5785], ["Cl", "2i", 0.1203, 0.3632, 0.616], ["Cl", "2i", 0.1197, 0.6276, 0.0856], ["Cl", "2i", 0.2251, 0.9489, 0.8323], ["Cl", "2i", 0.2256, 0.1372, 0.1227], ["Cl", "2i", 0.3954, 0.4507, 0.3396], ["Cl", "2i", 0.3987, 0.0036, 0.3817], ["Cl", "2i", 0.4178, 0.3195, 0.863]], "relaxed_in": "r²SCAN+U+rVV10 (U = 2.5 eV on Fe)", "starting_structure": "a calculated one from the Alexandria database"}, "values": {"curie_temperature_K": null}, "ground_state": {"method": "r²SCAN+U+rVV10", "program": "dft", "energy_above_hull_meV_per_atom": 81, "magnetic_order": "ferrimagnetic"}, "notes_on_the_results": {"notes": ["The fit is too poor for any of the figures below to be given as a value. Such a misfit comes from couplings of more than two spins, from orbitals that are filled differently in different orders, or from longer couplings than could be fitted.", "They are fitted to E = −Σ J e·e over pairs of unit vectors, so a positive J favours parallel spins. There are 7 couplings, out to 5.9 Å, which take in those of longer bonds. Of the couplings, 4 are too small to tell from none, and taken as none. The fit misses the energies by 0.89 meV per spin, where those energies span 5.4 meV per spin. The spins are Fe1 4.0 and Fe2 5.0 μB, by the orders' net moments.", "The chief couplings in meV, each with the first atom's number of such neighbours and how their spins lie: Fe2–Fe2 −1.66 (1 at 4.95 Å, parallel); Fe1–Fe2 −2.46 (1 at 5.46 Å, opposed), −0.96 (1 at 5.49 Å, opposed).", "All of one atom's couplings add up to: Fe1 +3.42, Fe2 +1.76 meV. In such a sum each counts as positive where it favours this order. In the model, parallel spins lie 3.4 meV per spin above this order, with the structure held.", "Cooled in UppASD, the model ends in a spiral or canted state, 0.83 meV per spin below this order. That gain is 39.0% of the cooled state's energy. In that state the Fe2–Fe2 pairs at 4.95 Å that are parallel in this order have a mean cosine of −1.00. The gain is under twice what the fit misses its own energies by, so it doesn't show which state is really lower.", "In a classical Monte Carlo (UppASD) the cooled state orders at 0.57 K, against 17 K in mean field. That state isn't the collinear order that was calculated. Its couplings of over a twentieth of the strongest join the spins only into chains. The Monte Carlo's figure then rests on what little holds the order together, and on the shape of the sample that was simulated, so it isn't given as a value. Whether and where the real crystal orders would also depend on quantum fluctuations and on the anisotropy, which is left out. The Curie–Weiss temperature is −17 K for these classical spins. In a ferrimagnet the Curie–Weiss temperature describes only the susceptibility far above the transition, and says little about the transition itself.", "With the same couplings, quantum spins that all had one S would have mean-field and Curie–Weiss temperatures (S + 1)/S times as large as these classical ones. But the model's moments differ in size, and if the real spins do too, no such factor holds.", "The remaining notes are on the crystal's structure and ground state.", "The crystal's relaxation began in space group C2/m with 11 atoms in the primitive cell, and didn't keep that symmetry.", "Against the structure on which the magnetic orders were first compared, the lowest one's relaxation strains the crystal by up to 20.8% and shifts atoms by up to 1.34 Å."]}, "run_times": {"this_property": ["r²SCAN+U+rVV10 single point, 25 runs (spin-polarised): from 1.8 min (22 atoms, 32 k-points) to 12 min (44 atoms, 16 k-points) on 16 vCPUs, summing to 2.6 h.", "UppASD, classical Heisenberg Monte Carlo temperature scan with the model's ground state (4 spins and 5 couplings per cell, supercells of some thousands of spins): 56 s on 16 vCPUs (Intel Xeon).", "Together these used 42 vCPU-hours."]}}